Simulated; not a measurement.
{"formula": "Y3BiSe6", "space_group": "P2_1/m", "property": "relaxed structure and formation energy", "method": {"name": "r²SCAN+rVV10", "program": "dft"}, "notes": ["A learned potential took the relaxation's first steps, and DFT finished it. No distortion of lower symmetry was looked for, except any that an order of spins or orbitals brings, so the crystal may be unstable against one.", "The values with spin–orbit coupling rest on a further run, with no atom moved. All the others leave it out. In our tests on four compounds of Pb, formation energies lay 0.12 eV per atom below measured enthalpies on average without the coupling, and 0.03 below with it.", "The hull is built from a list of measured and predicted phases of these elements, in the same method. Most of those were relaxed by a learned potential and then loosely by DFT, which in a few left the potential's cell as it was.", "In our tests the cohesive energies of 22 transition metals missed by 0.4 eV per atom on average, and a compound carries its elements' errors in proportion.", "Without spin–orbit coupling, which lowers free atoms of Tl, Pb, Bi and Po, the cohesive energy is too high.", "A label such as Y1 counts that element's sites, in the structure's order.", "The formation energy is relative to hcp Y (ferromagnetic in r²SCAN+rVV10, unlike the real metal; the moments lower that metal by about 40 meV per Y atom), rhombohedral Bi and trigonal Se.", "Our list of phases has no other structure of this formula, so none was compared.", "Without spin–orbit coupling, the gap in r²SCAN+rVV10 of a compound of Pb, Bi or Po can be far wider than the real one, as it is in PbTe and Bi₂Te₃.", "With spin–orbit coupling a gap in r²SCAN+rVV10 is usually too narrow, so it needn't be nearer the real one than the gap without."], "caution": "Some of these results are doubtful; see the notes after them.", "structure": {"cell": {"a": 11.653, "b": 4.136, "c": 11.834, "beta": 109.4}, "sites": [["Y", "2e", 0.0693, 0.25, 0.1656], ["Y", "2e", 0.3404, 0.25, 0.9199], ["Y", "2e", 0.8298, 0.25, 0.505], ["Bi", "2e", 0.478, 0.25, 0.3141], ["Se", "2e", 0.0141, 0.25, 0.3814], ["Se", "2e", 0.1053, 0.25, 0.9371], ["Se", "2e", 0.3841, 0.25, 0.5297], ["Se", "2e", 0.5808, 0.25, 0.9068], ["Se", "2e", 0.6983, 0.25, 0.2542], ["Se", "2e", 0.764, 0.25, 0.7217]], "relaxed_in": "r²SCAN+rVV10", "before_relaxation": {"source": "a calculated one from the Alexandria database", "space_group": "P2_1/m", "cell": {"a": 11.784, "b": 4.175, "c": 11.914, "beta": 109.44}, "sites": [["Y", "2e", 0.0691, 0.25, 0.1653], ["Y", "2e", 0.3409, 0.25, 0.9203], ["Y", "2e", 0.8305, 0.25, 0.506], ["Bi", "2e", 0.4799, 0.25, 0.3148], ["Se", "2e", 0.0143, 0.25, 0.3818], ["Se", "2e", 0.1052, 0.25, 0.937], ["Se", "2e", 0.3834, 0.25, 0.528], ["Se", "2e", 0.5802, 0.25, 0.9066], ["Se", "2e", 0.6991, 0.25, 0.2546], ["Se", "2e", 0.7649, 0.25, 0.7217]]}}, "values": {"formation_energy_eV_per_atom": -1.725, "energy_above_hull_meV_per_atom": 29, "cohesive_energy_eV_per_atom": 4.9, "band_gap_eV": 1.78, "gap_is_direct": true, "least_direct_gap_eV": 1.78, "density_g_per_cm3": 5.86, "volume_Å3_per_atom": 26.9, "magnetic_order": "none", "formation_energy_with_spin_orbit_eV_per_atom": -1.696, "band_gap_with_spin_orbit_eV": 1.18, "least_direct_gap_with_spin_orbit_eV": 1.21, "dimensions_of_bonding": 3, "is_polar": false, "nearest_neighbours_Å": {"Y–Se": 2.79, "Bi–Se": 2.88}, "neighbours": {"Y1 and Y2": "6 Se at 2.81 to 2.87 Å [YSe₆ octahedron, angles 83 to 99°]", "Y3": "7 Se at 2.79 to 3.16 Å", "Bi": "8 Se at 2.88 to 3.41 Å", "Se1 and Se2": "4 Y at 2.79 to 2.97 Å", "Se3": "3 Bi (2 at 2.88 and 1 at 3.09 Å) and 2 Y at 3.16 Å", "Se4 and Se6": "3 Y at 2.84 to 2.91 Å and 2 Bi at 3.22 to 3.41 Å", "Se5": "3 Y at 2.85 Å and 1 Bi at 2.88 Å"}, "shortest_distances_of_other_pairs_Å": {"Y–Bi": 3.97}, "lowest_mixture_of_other_formulas": [{"formula": "Y2Se3", "space_group": "Fddd", "share_of_atoms": 0.75, "formation_energy_eV_per_atom": -2.192, "structure_is_from": "the Materials Project"}, {"formula": "Bi2Se3", "space_group": "R-3m", "share_of_atoms": 0.25, "formation_energy_eV_per_atom": -0.439, "structure_is_from": "the Materials Project"}], "energy_above_that_mixture_meV_per_atom": 29}, "notes_on_the_results": {"notes": ["Through its 6 Se, Y1 shares edges with 6 Y and 1 Bi, and corners with 4 Y (Y–Se–Y 121 to 149°) and 2 Bi. Through its 6 Se, Y2 shares edges with 4 Y and 3 Bi, and corners with 5 Y (Y–Se–Y 121 to 131°) and 2 Bi. Through its 7 Se, Y3 shares a face with 1 Bi, edges with 6 Y and 2 Bi, and corners with 3 Y and 2 Bi. Through its 8 Se, Bi shares faces with 1 Y and 2 Bi, edges with 6 Y and 2 Bi, and corners with 6 Y.", "No moments survive from a start with parallel spins.", "The band gap is direct, at a point near k = (0.33, 0, 0). Here k is in the reciprocal axes of the conventional cell.", "Its band edges weren't searched for again with spin–orbit coupling, so its gap with that may be too wide."], "on_the_method": {"known_error": "On compounds with a large volume per atom in our tests, it missed measured formation enthalpies by 0.06 eV per atom and volumes by 1.7% on average. Its competing phases and elements may have used any of our builds. Put on one zero, their energies agreed within 0.13 meV per atom in nine of ten, but about one magnetic run in fifty ended in another state."}}, "run_times": {"relaxation_and_ground_state": ["The learned potential PET-MAD, first guess at the structure, which DFT may not use (20 atoms): 10 s on 4 vCPUs (AMD EPYC).", "r²SCAN+rVV10 single point, 2 runs (20 atoms): 9 s (18 k-points, spin-polarised) and 15 s (84 k-points) on 16 vCPUs (AMD EPYC).", "r²SCAN+rVV10 single point (20 atoms, 15 k-points): 14 s on 4 vCPUs (AMD EPYC).", "r²SCAN+rVV10 relaxation (20 atoms, 18 k-points, 7 steps): 18 s on 16 vCPUs (AMD EPYC).", "r²SCAN+rVV10 single point with band energies, 3 runs (20 atoms, 18 k-points): from 10 s (bands at 11 k-points) to 21 s (bands at 66 k-points) on 16 vCPUs (AMD EPYC), summing to 42 s.", "r²SCAN+rVV10+SOC single point with band energies (20 atoms, 15 k-points, bands at 14 k-points): 25 s on 16 vCPUs (AMD EPYC).", "Together these used 31 vCPU-minutes."]}}